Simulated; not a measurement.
{"film": "amorphous In–Sn–Zn oxide (In:Sn:Zn = 1:1:1)", "defect": "one added H", "series": "Added H atoms in amorphous In–Sn–Zn oxide (In:Sn:Zn = 1:1:1), from site to site", "method": "Plane-wave PAW DFT in our DFT code, at the one k-point (¼, ¼, ¼) and at the film's own fixed lattice. r²SCAN found the structures, with the middle of a smooth cutoff at 330 eV in the searches and then at 540 eV. HSE06, DD-PBE0 and HISS are single points at those structures, at 510 eV. DD-PBE0 has 1/ε∞ = 0.256 of exact exchange, by the film's calculated ε∞, and HISS is a double range-separated hybrid. An even number of electrons was relaxed without spin, and then tested for a lower magnetic state in r²SCAN, but in the hybrids only at saddles with a narrow gap. \"HSE06, relaxed\" is no single point, but has each structure converged again in HSE06. At each charge DFT relaxed starting structures about the site, and for a full shell that stayed there a learned potential proposed more. The lowest form at the site was taken, which needn't be the lowest in the cell. Where hops were searched, it then settled, step by step, into any lower minimum that it reaches with its electrons kept, either over less than 0.2 eV or, if that minimum is no hop away, by a way no higher than its lowest hop. Values are for the settled form unless they say otherwise. H was searched throughout one sphere, of radius 3.5 Å about an O, so its forms lie at different places. At +1 it's a hydroxyl. At −1 it was searched as H⁻ on metal, and separately as a hydroxyl beside two electrons that metals trap within 4.2 Å of the H, and a level takes the lower of those in each method unless it says otherwise. That second search mostly began by drawing two metals together as the O between them made way, or by making room for a lone pair on any Sn, Sb or Ge. It had no learned potential, hops or settling, so how fast its form arises is unknown, and charge 0 wasn't started from it. A formation energy has the Fermi level at the conduction edge, counts O from ½O₂ and H from ½H₂ at rest, and has Kumagai and Oba's correction for a charge's images. A level (q/q′) is the Fermi level at which those charges tie. Levels are counted from the same method's conduction edge in the perfect cell, with its atoms at rest, so a negative one is in the gap and a positive one in the band. That edge is at Γ, from a 2×2×2 mesh. Electrons that spread over more than a quarter of the atoms are the band's, and give no value. Atoms' shares and charges, lengths and harmonic wavenumbers are r²SCAN's. A free energy adds the ideal gas and three modes for each atom that comes or goes, and no other change in the film's vibrations or edges. To see whether the glass itself had relaxed, each full shell's form was undone, with any missing O put back in the best of up to 25 holes. A form one hop away wasn't, and may include such a gain. It's the end of one of the lowest few hops, and others may end lower. A metal counts as bonded to O and to H within 2.65 and 2.45 Å for In, 2.6 and 2.35 Å for Sn and 2.5 and 2.25 Å for Zn. A bond to O is broken or made if it passes that by 0.15 Å on both sides. Coordinates are in Å from the O, the vacant site, the H or the middle of two H.", "film's_making": "The film is modelled by 6 cubic and periodic cells of 150 atoms, with no surface and no hydrogen of their own. They're fully oxidised (In at +3, Sn at +4, Zn at +2), so no cation dopes them, and they have no carriers. A learned potential cooled each from a melt, at 30 K/ps from 1,900 to 700 K, at no pressure. Its cations began mixed at random, and cells so small can't show whether they would separate. 1 more of this film's cells was dropped for beginning to crystallise. r²SCAN relaxed the cells to zero pressure, though a cube keeps a shear stress, mostly of 1 to 2 GPa, and aged them: it put a vacancy (neutral, and +2) or a proton at each O, or a hydride beside each metal atom, relaxed, undid that and relaxed again, and kept forms that were over 0.04 eV lower with no O–O or metal–metal bond. A wider search can still find lower ones. A sputtered or ALD film isn't made so, and its structure may differ.", "known_errors": "A random sample of defects was repeated, across some tens of amorphous oxides of In or Sn with various other cations. At the same structures, 34 r²SCAN levels differed in VASP by 0.03 eV, and 70 formation energies by 0.05 (root mean squares; 2 and 4% of the gap). From each method's conduction edge, 136 levels lay on average 0.53 eV higher in r²SCAN than in the RPA with G₀W₀'s edge, and 0.38 higher in HSE06 (20 and 14% of G₀W₀'s gap). DD-PBE0's and HISS's differed from the RPA's by 2 and 4% of it (root mean squares), though their gaps are 19 and 23% wider. None of those was a one-electron level, or that of a hydroxyl's own search. At 16 sites in ten oxides with other cations than In, Ga and Zn, about 50% more starts were added to r²SCAN's search for a hydroxyl at −1. Fourteen kept their energy within 0.05 eV. One came out 0.09 eV higher, and one 0.74 lower, which lowers its level by about a third of r²SCAN's gap. The following tests are of the same methods in amorphous In–Ga–Zn oxides. At 34 sites r²SCAN's search was repeated with twice the effort and another seed. Of their 60 forms, 49 kept their energy within 0.05 eV. Seven came out lower, by up to 0.4 eV (about 30% of r²SCAN's gap), and four higher, by up to 0.75. Forms in five compositions were relaxed again in cells eight times as large, in r²SCAN at the lower cutoff and with no new search. Some bare vacancies then gave their electrons to the band, and fell by 0.4 to 1.5 eV (30% of r²SCAN's gap or more), so the small cell can hold forms that a film wouldn't. They were all three neutral ones whose filled level lay within 0.3 eV of the conduction edge, three of 13 from there to 0.7, and seven of nine at +1 within 0.6, but none of 13 deeper forms. With electrons kept at the defect, 39 levels moved by 0.05 eV (root mean square; 4% of that gap), and 81 formation energies by 0.06, but 20 others, in which more than five atoms move over 0.5 Å, by 0.18 (15%). Those tests were made before the hydroxyl was searched at −1. With about twice the starts its energy stayed within 0.05 eV at 17 of 24 sites, fell at six, by up to 0.3 eV (about 25% of r²SCAN's gap), and rose at one, by 0.4. A site then also starts from the whole cell's other minima, which lowered about one in eight, by a median of 0.3 eV and up to 1.2. Others may be missed by as much. In cells eight times as large, 20 forms with two electrons trapped beside one H were relaxed again too. Five of the nine whose filled level lay over r²SCAN's conduction edge or within 0.3 eV of it gave them to the band, but none of 11 deeper ones. With their electrons kept, their levels moved by 0.05 eV (root mean square; 3% of r²SCAN's gap). With the hydroxyl, 13 r²SCAN levels differed in VASP by 0.02 eV (2% of the gap), and 11 lay on average 0.57 eV over the RPA's, HSE06's 0.36 over, DD-PBE0's 0.04 under and HISS's 0.06 over (19, 12, 1 and 2% of G₀W₀'s gap). The correction for images puts its whole charge at the H, which by a model of two point charges lowers its level by about 0.02 eV.", "lab_check": "Nothing that this method gives for defects in this film has been checked against measurements. Against six measured amorphous oxides with Sn or Mg, HSE06's gaps were on average 31% too narrow, and HISS's and DD-PBE0's 12 and 15% off (root mean squares). What follows is of the same method in oxides of In, Ga and Zn alone. We found no measured thermodynamic level or formation energy of this defect in an amorphous film, so those and their trends with composition are unchecked. r²SCAN and HSE06 make H a shallow donor in crystalline ZnO, In₂O₃ and β-Ga₂O₃, as H or muonium is observed to be, while DD-PBE0 and HISS put its (+1/−1) level 0.3 eV under β-Ga₂O₃'s conduction edge. In dense amorphous InGaZnO₄ each method makes the lowest H⁺ stabler than the lowest H⁻ up to the conduction edge, in all eight cells, and in HSE06 no neutral atom was stable at any of 58 sites, as measured carriers and muons imply. A hydroxyl beside two trapped electrons, which was searched after that check, is stabler than the cell's lowest H⁺ at the edge in one of them in DD-PBE0 and HISS, and in none in r²SCAN or HSE06. With no bar set, H⁻'s filled level there (at the 50 or so sites where it stood out from the valence band) was on average 27% shallower in HSE06 than a measured state that grows with H but may be OH's, and 3 to 6% deeper in HISS and DD-PBE0. Five of hydrogen's harmonic wavenumbers in crystalline ZnO and In₂O₃ were 5.3% from measured ones in r²SCAN (root mean square, with the stretches' anharmonicity taken out), which just misses our bar of 5%. HSE06's gap of amorphous InGaZnO₄ is 21% under measured ones, and DD-PBE0's and HISS's are 8 to 9% over.", "cell": {"atoms": "In20 Sn20 Zn20 O90", "side_Å": 12.36, "film's_density_g/cm³": 6.49}, "site": "cell 3, site 128, an O that was chosen at random, apart from its cell's others", "cell's_gap_eV": {"r²SCAN": 1.15, "HSE06": 2.19, "DD-PBE0": 2.94, "HISS": 3.1, "HSE06, relaxed": 2.28}, "calculated_static_permittivity_in_the_correction": 15.0, "charges": [{"charge": "+1", "starting_structures": "55, of which 13 went to another place or bonding", "hydrogen_is": "a hydroxyl", "hydrogen": [{"nearest_O_Å": 0.967, "next_O_Å": 2.46, "between_those_O_Å": 2.82, "nearest_O's_metals": "Zn at 2.16 Å (5 O), Sn at 2.18 Å (6 O), In at 2.47 Å (6 O)", "Bader_charge_e": 0.56}], "from_the_chosen_site_Å": 3.48, "film's_change": {"furthest_move": "Zn by 1.03 Å", "move_over_0.5_Å": "3 Zn and 2 O", "bonds_broken": "1 Sn–O and 3 Zn–O", "bonds_made": "2 In–O and 3 Zn–O"}, "atoms_within_3.5_Å_xyz": "H 0.00 0.00 0.00; O -0.66 -0.66 -0.27; O -1.12 2.10 -0.63; Sn -2.41 0.52 -0.80; O 1.15 1.50 1.90; Zn -1.25 -1.94 1.37; O 1.79 1.90 -0.88; Sn 0.52 2.72 0.42; Zn 1.34 -0.29 2.50; Zn 1.41 0.71 -2.39; O -0.75 -0.56 2.77; In 0.23 -2.58 -1.52; O 0.97 -1.11 -2.84; O -2.93 1.02 1.10; O -1.50 -3.03 -0.36", "H's_wavenumbers_cm⁻¹": [3726, 860, 595], "formation_energy_eV": {"r²SCAN": -1.18, "HSE06": -1.07, "DD-PBE0": -0.75, "HISS": -0.76, "HSE06, relaxed": -1.03}, "of_which_the_images'_correction_in_r²SCAN_eV": 0.1, "to_add_for_a_free_energy_eV": {"for its H, against 0.05 bar of H₂": {"100 °C": 0.44}}}, {"charge": "0", "searched_without": "any start from the hydroxyl beside trapped electrons, which with one electron may be a form too, and the lowest", "starting_structures": "2, of which 1 gave electrons to the conduction band", "hydrogen_is": "H on metal", "hydrogen": [{"nearest_O_Å": 2.338, "its_metals": "Zn at 1.57 Å (3 O)", "Bader_charge_e": -0.23}], "from_the_chosen_site_Å": 2.68, "film's_change": {"furthest_move": "O by 2.09 Å", "move_over_0.5_Å": "6 O, 1 Zn and 2 Sn", "bonds_broken": "2 In–O, 2 Sn–O and 3 Zn–O", "bonds_made": "3 In–O, 3 Sn–O and 3 Zn–O"}, "formation_energy_eV": {"r²SCAN": 1.65, "HSE06": 2.03, "DD-PBE0": 2.04, "HISS": 2.09}}, {"charge": "−1", "searched_as": "H⁻ on metal", "starting_structures": "45, of which 4 went to another place or bonding and 11 gave electrons to the conduction band", "hydrogen_is": "H on metal", "hydrogen": [{"nearest_O_Å": 2.521, "its_metals": "Zn at 1.57 Å (3 O), In at 2.15 Å (5 O)", "Bader_charge_e": -0.43}], "from_the_chosen_site_Å": 2.55, "film's_change": {"furthest_move": "O by 2.12 Å", "move_over_0.5_Å": "6 O, 1 Zn and 2 Sn", "bonds_broken": "2 In–O, 2 Sn–O and 3 Zn–O", "bonds_made": "3 In–O, 3 Sn–O and 3 Zn–O"}, "atoms_within_3.5_Å_xyz": "H 0.00 0.00 0.00; Zn -0.97 -0.89 -0.85; In -0.10 2.14 0.18; O 1.64 1.49 1.21; O -1.80 1.29 1.22; O 2.09 -1.45 -0.01; In -1.43 -0.50 2.22; O -1.61 1.82 -1.50; O 0.18 -2.08 -1.96; O -2.43 -1.51 0.55; In 2.98 0.45 0.07; O 2.45 0.20 -1.97; O 0.25 -1.58 2.75; O -2.25 -1.11 -2.27", "H's_wavenumbers_cm⁻¹": [1736, 888, 474], "highest_filled_Kohn–Sham_level_with_over_8%_on_H,_where_near_or_over_the_valence_edge_eV": {"r²SCAN": -0.9, "HSE06": -1.86, "DD-PBE0": -2.61, "HISS": -2.74, "HSE06, relaxed": -1.92}, "formation_energy_eV": {"r²SCAN": 0.73, "HSE06": 0.54, "DD-PBE0": 0.2, "HISS": -0.03, "HSE06, relaxed": 0.5}, "of_which_the_images'_correction_in_r²SCAN_eV": 0.11}, {"charge": "−1", "searched_as": "a hydroxyl beside two trapped electrons", "starting_structures": "120, of which 84 gave electrons to the conduction band, 9 trapped their charge elsewhere in the film and 6 went to another place or bonding. The structure given was relaxed from a minimum of another search in this cell", "hydrogen_is": "a hydroxyl", "hydrogen": [{"nearest_O_Å": 0.966, "next_O_Å": 2.39, "between_those_O_Å": 3.33, "nearest_O's_metals": "Zn at 2.01 Å (4 O), Zn at 2.12 Å (5 O), In at 2.28 Å (6 O)", "Bader_charge_e": 0.54}], "trapped_electrons": {"of_the_highest_filled_level": "Sn with 4 O has 25% (and gains 0.91 e)"}, "from_the_chosen_site_Å": 3.3, "film's_change": {"furthest_move": "O by 1.13 Å", "move_over_0.5_Å": "2 O", "bonds_broken": "2 Sn–O", "bonds_made": "1 Zn–O"}, "atoms_within_3.5_Å_xyz": "H 0.00 0.00 0.00; O 0.28 -0.81 0.44; O -0.92 2.16 -0.46; Zn 1.09 -0.18 2.17; Sn -2.37 0.65 -0.58; Zn -1.28 -1.71 1.57; In 0.31 -2.40 -1.19; Zn 1.36 1.08 -2.11; O 1.12 -0.85 -2.39; O 1.28 1.72 2.11; Sn 0.65 2.90 0.60; O 2.02 2.19 -0.66; O -0.78 -0.33 3.01; O -1.56 -2.73 -0.16; O -2.13 0.46 -2.70; O 2.15 -2.72 -0.18; O -2.92 1.31 1.38", "H's_wavenumbers_cm⁻¹": [3687, 801, 470], "trapped_electrons'_Kohn–Sham_level_eV": {"r²SCAN": 0.29, "HSE06": -0.08, "DD-PBE0": -0.73, "HISS": -0.42, "HSE06, relaxed": -0.3}, "formation_energy_eV": {"r²SCAN": 1.25, "HSE06": 1.11, "DD-PBE0": 0.81, "HISS": 0.95, "HSE06, relaxed": 1.04}, "of_which_the_images'_correction_in_r²SCAN_eV": 0.06, "relaxed_at_+1,_in_r²SCAN_at_the_lower_cutoff": {"over_the_form_given_at_+1_eV": 0.25, "film's_furthest_atom_from_its_first_place_Å": 1.02}}], "level_(+1/−1)_from_the_conduction_edge_eV": {"r²SCAN": 0.95, "HSE06": 0.8, "DD-PBE0": 0.47, "HISS": 0.37, "HSE06, relaxed": 0.76}, "that_level_with_each_form_at_−1_eV": {"searched as H⁻ on metal": {"r²SCAN": 0.95, "HSE06": 0.8, "DD-PBE0": 0.47, "HISS": 0.37, "HSE06, relaxed": 0.76}, "searched as a hydroxyl beside two trapped electrons": {"r²SCAN": 1.21, "HSE06": 1.09, "DD-PBE0": 0.78, "HISS": 0.86, "HSE06, relaxed": 1.04}}, "stable_charge_at_the_conduction_edge,_before_any_hop": {"r²SCAN": "+1", "HSE06": "+1", "DD-PBE0": "+1", "HISS": "+1", "HSE06, relaxed": "+1"}, "those_methods_agree_on_it": true, "notes": ["At charge 0, in relaxed HSE06, the electrons lie in the conduction band, so there is no value.", "At charge 0, the program warns of gap_may_close in relaxed HSE06.", "At charge 0, relaxing in HSE06 led to another structure, with a move of 1.2 Å, so that has no value.", "In the first form at −1, the film doesn't go back once the defect is undone, but in r²SCAN stays 0.06 eV over where it began.", "In the second form at −1, in r²SCAN and HSE06, the highest filled level lies over the conduction edge or within 0.3 eV of it, so in a larger cell the band may take its electrons."], "note_on_the_runs": "A run of rough relaxations has up to four, with the time of all and the steps of the longest.", "run_times": ["rough r²SCAN relaxations of a search, in our DFT code, 66 runs (150 to 151 atoms): 49 to 2,654 s each on 4 vCPUs (AMD EPYC, Intel Xeon).", "relaxations with a learned potential, and not DFT, 2 runs (151 atoms): 6 s each on one shared H100.", "r²SCAN relaxation and single point, in our DFT code, 7 runs (150 to 151 atoms): 121 to 1,220 s each on 8 vCPUs (AMD EPYC, Intel Xeon).", "single points in HSE06, DD-PBE0, HISS, with the search for lower states, in our DFT code, 3 runs (151 atoms): 646 to 11,265 s each on 16 vCPUs (AMD EPYC, Intel Xeon).", "HSE06 relaxation and single point, in our DFT code, 3 runs (151 atoms): 342 to 2,445 s each on 16 vCPUs (AMD EPYC).", "r²SCAN force constants by finite differences, in our DFT code, 3 runs (151 atoms): 190 to 298 s each on 8 vCPUs (AMD EPYC).", "the molecule H₂ in each method, in our DFT code (2 atoms): 73 s on one H200.", "single points in HSE06, DD-PBE0, HISS, with the search for lower states, in our DFT code, 2 runs (150 to 151 atoms): 41 to 46 s each on one H100.", "HSE06 relaxation and single point, in our DFT code, 2 runs (150 to 151 atoms): 26 to 31 s each on one H100.", "single points in r²SCAN, HSE06, DD-PBE0, HISS, with the search for lower states, in our DFT code (150 atoms): 4,031 s on 32 vCPUs (Intel Xeon).", "single points in HSE06, with the search for lower states, in our DFT code (150 atoms): 1,138 s on 32 vCPUs (Intel Xeon)."]}